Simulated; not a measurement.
{"formula": "Nb2CTeSe", "space_group": "P3m1", "property": "optical response and colour of a metal", "method": {"name": "r²SCAN+rVV10", "program": "dft", "known_error": "In our tests on 21 metals, its reflectance near 633 nm missed the measured one by 4 percentage points in the median, but by 19 to 28 in copper, TiN and AuAl₂, and in an earlier test by 38 in VN."}, "notes": ["The spectrum is that of independent particles, without local fields or spin–orbit coupling. The free electrons' damping isn't calculated, but taken as 0.1 eV. The transitions between bands are smeared by 0.1 eV, and their lifetimes, which would smooth peaks and dips, are left out.", "A reflectance is a flat surface's at normal incidence, and the colour is that of its mirror reflection in daylight. They and ε are means over polarisations. The film is free-standing and has that mean ε, and the sunlight is AM1.5G. The sphere is far smaller than the wavelength, and a value for a range is a mean over photon energy. The dip is the lowest clear local minimum from 390 to 750 nm, and its place is only rough.", "Local fields would change ε most for light polarised perpendicular to its layers.", "The lowest plasmon is taken as the first energy at which ε₁ rises through zero with an ε₂ under 2, or under 5 if that zero is sharp. The strongest peak of energy loss can lie far higher. Over 8 eV ε₁ often grazes zero, so the plasmon can be many eV wide, and another zero could have counted. Its energy hasn't been tested against measurement."], "values": {"unscreened_plasma_energy_of_free_electrons_eV": 1.83, "least_unscreened_plasma_energy_over_polarisations_eV": 0.71, "polarisation_of_plasmon_and_onset": "across c", "lowest_plasmon_eV": 20.72, "interband_onset_eV": null, "reflectance_percent": {"450 nm": 48, "550 nm": 41, "633 nm": 43, "650 nm": 42}, "permittivity_at_633_nm": {"ε1": 12, "ε2": 12}, "dip_in_reflectance": {"wavelength_nm": 530, "reflectance_percent": 39}, "interband_ε2": {"0.5 eV": 55, "0.75 eV": 37, "1 eV": 24, "1.25 eV": 24, "1.5 eV": 19, "2 eV": 13, "3 eV": 17, "5 eV": 9.8}, "colour_CIELAB": {"L*": 71, "a*": 6, "b*": -4, "C*": 7}, "sunlight_absorbed_by_an_opaque_piece_percent": 50, "daylight_through_a_10_nm_film_percent": 30, "width_of_hyperbolic_range_eV": 0.0, "absorption_of_a_small_sphere_in_water_um2_per_um3": {"400 to 700 nm": 12, "700 to 1350 nm": 4.4}, "mean_interband_ε2_from_800_to_2500_nm": 30}, "structure": {"cell": {"a": 3.366, "c": 9.425}, "sites": [["Nb", "1a", 0, 0, 0], ["Nb", "1b", "1/3", "2/3", 0.2412], ["C", "1c", "2/3", "1/3", 0.1241], ["Te", "1a", 0, 0, 0.4612], ["Se", "1b", "1/3", "2/3", 0.8139]], "relaxed_in": "r²SCAN+rVV10", "starting_structure": "a calculated one from the Open Quantum Materials Database"}, "ground_state": {"method": "r²SCAN+rVV10", "program": "dft", "energy_above_hull_meV_per_atom": 0, "magnetic_order": "none"}, "notes_on_the_results": {"notes": ["The free electrons' plasma energy is 1.83 eV (2.2 across c and 0.7 along c). The plasmon is given for light polarised across c, where the crystal conducts best. That polarisation's ε₁ first rises through zero at 0.19 eV, but with an ε₂ of 75 that is too damped to count as a plasmon. The lowest zero that is sharp, or has little loss, is the plasmon at 20.72 eV.", "Up to 8 eV, the mean ε₂ of the transitions between bands has local peaks of 55 at 0.5 eV, 19 at 3.1 eV and 9.9 at 7.0 eV. For light polarised across c, the ε₂ of the transitions between bands is already over 1 at 0.3 eV, the lowest energy that is looked at, so no onset is given. A clear window, in which it stays under 1 just above the plasmon, is looked for only where the plasmon lies under 5 eV.", "At 633 nm, by axis, ε is 3.6 + 11i across c and 28 + 14i along c. Depending on the polarisation, it reflects 39% across c and 50% along c, a contrast of 10 points by the unrounded values.", "Between 0.5 and 5 eV, a small sphere of it in water absorbs with its most prominent peak at 2.24 eV, where its cross-section for each volume is 13 μm² per μm³ and ε is 3.3 + 10i for the polarisation that absorbs most. By 5 eV that cross-section has risen further, to 48. The sphere's plasmon needs ε₁ near −3.5 and a small ε₂.", "From 4.73 eV to 5.42 eV, ε₁ is negative for one polarisation and positive for another, and that is the widest of several such stretches. But to count as hyperbolic it has to be larger in size than ε₂ in both, and no such range is 0.05 eV wide. Within that stretch it comes nearest at 5.05 eV, where ε is −2.1 + 10i across c and 1.8 + 8.8i along c."]}, "run_times": {"this_property": ["r²SCAN+rVV10 single point with independent-particle optics (5 atoms, 845 k-points, 38 empty bands, k·p interpolation between the k-points): 26 min on 4 vCPUs (AMD EPYC)."]}}